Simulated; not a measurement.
{"formula": "Rb2CePu2S6", "space_group": "C2/m", "property": "band gap", "method": {"name": "HSE06, without phonons or spin–orbit coupling", "program": "dft", "known_error": "We have no test on such magnets, and in our tests on four magnetic dioxides of actinides HSE06 missed the measured gap by 0.3 eV on average."}, "notes": ["The least direct gap is taken within one spin.", "HSE06's band edges were sought on its k-mesh, at points where the ground state's bands lie at or near their edges, and where its own levels pointed to a narrower gap. So a place that symmetry doesn't fix is usually taken from those bands, and is only rough.", "HSE06 with spin–orbit coupling isn't set up here for magnets.", "Spin–orbit coupling, which is left out, splits a partly filled f shell, and may change this gap markedly.", "Coordinates of k are in the reciprocal axes of the conventional cell.", "The remaining notes are on the crystal's structure and ground state.", "r²SCAN leaves the 4f electron of trivalent Ce at the Fermi level, which can make an insulator a metal. A partly filled 4f shell has several states in r²SCAN, and a calculation can end in one that is up to 0.1 eV per atom above the lowest.", "A partly filled 5f shell has several states in r²SCAN, and a calculation can end in one that is up to 0.1 eV per atom above the lowest, with another gap and another ranking of the magnetic orders.", "r²SCAN+rVV10 can give a metal moments that are too large, or that the real one lacks, and can choose the wrong order."], "caution": "Some of these results are doubtful; see the notes after them.", "structure": {"cell": {"a": 7.125, "b": 12.309, "c": 8.028, "beta": 106.83}, "sites": [["Rb", "4g", 0, 0.1668, 0], ["Ce", "2c", 0, 0, 0.5], ["Pu", "4h", 0, 0.3345, 0.5], ["S", "4i", 0.2713, 0, 0.31], ["S", "8j", 0.2295, 0.1701, 0.6881]], "relaxed_in": "r²SCAN+rVV10", "starting_structure": "a calculated one from the Alexandria database"}, "values": {"band_gap_eV": 1.12, "gap_type": "indirect, but nearly direct", "valence_top_at": "zone-boundary point k = (0, 1, 0)", "conduction_bottom_at": "near k = (0.5, 0, −0.17)", "least_direct_gap_eV": 1.14, "least_direct_gap_at": "near k = (0.5, 0, −0.17)", "band_gap_with_spin_orbit_eV": null}, "ground_state": {"method": "r²SCAN+rVV10", "program": "dft", "energy_above_hull_meV_per_atom": 19, "band_gap_eV": 0.0, "band_gap_with_spin_orbit_eV": 0.0, "magnetic_order": "ferromagnetic", "kind_of_order_is_decided_in_this_method": false}, "notes_on_the_results": {"notes": ["Both edges belong to the majority spin.", "HSE06's state is the lower of two that were found with the d or f orbitals filled differently, by 20 meV per atom.", "The structure was relaxed as a metal's, since r²SCAN+rVV10 leaves it no gap.", "The remaining notes are on the crystal's structure and ground state.", "The ground state's moments on plutonium are the spins alone, without the orbital moments that spin–orbit coupling brings. The real moments on plutonium, and their order, may be quite different, or they may vanish.", "The magnetic order is undecided, since no other order was obtained on this structure.", "A distortion to a lower symmetry shifts atoms by up to 0.03 Å, which is averaged out in the structure that is given.", "The ground state's Fermi level lies less than 0.1 eV below a gap of about 0.3 eV, with 1 hole between them for every 11 atoms. r²SCAN puts the filled 5f levels of plutonium too high and the empty ones too low, which can close a gap, and then makes its magnetic order unreliable.", "Spin–orbit coupling takes the ground state's density of states at the Fermi level from 0.92 to 1.29 per eV per atom. So large a change may come from a sharp peak, and is then unreliable."]}, "run_times": {"this_property": ["HSE06 single point with band energies (11 atoms, 48 k-points, bands at 3 k-points, spin-polarised): 14 min on 16 vCPUs (Intel Xeon).", "HSE06 single point with band energies (11 atoms, 48 k-points, bands at 3 k-points, spin-polarised): 37 min on 32 vCPUs (AMD EPYC).", "PBEsol+U single point, 2 runs (11 atoms, 8 k-points, spin-polarised): 25 to 29 s each on 4 vCPUs.", "PBEsol+U search for the lowest filling of the orbitals (11 atoms, 8 k-points, spin-polarised, light settings): 35 s on 4 vCPUs (AMD EPYC).", "Together these used 23 vCPU-hours."]}}